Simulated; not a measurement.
{"formula": "LaMg3As3", "space_group": "Pnma", "property": "Bader charges", "method": {"name": "r²SCAN, with Bader's analysis of the density", "program": "our DFT code", "known_error": "In our tests on over 100 crystals, our DFT code's and VASP's mean charges of an element differed by 0.01 e in the median, and by about 0.3 e at most, in perchlorates, where our DFT code's match a calculation with all the electrons."}, "notes": ["Sites are numbered by element in the order of the structure's list, and are given only where an element's atoms differ by 0.05 e or more.", "A Bader charge is not an oxidation state: in a salt it's usually smaller, and in an alloy it also counts how the atoms share the space.", "Our own script averages the atoms' charges, and gives any maximum of the density on a bond between two like atoms of a non-metal or metalloid to those atoms."], "caution": "The crystal's structure or ground state is in some doubt; see the notes after the results.", "structure": {"cell": {"a": 12.878, "b": 4.254, "c": 12.316}, "sites": [["La", "4c", 0.1514, 0.25, 0.067], ["Mg", "4c", 0.0668, 0.25, 0.7654], ["Mg", "4c", 0.218, 0.25, 0.3512], ["Mg", "4c", 0.4309, 0.25, 0.9539], ["As", "4c", 0.1414, 0.25, 0.5567], ["As", "4c", 0.3582, 0.25, 0.7548], ["As", "4c", 0.4137, 0.25, 0.3952]], "relaxed_in": "r²SCAN", "starting_structure": "a guess, made by putting other elements into another crystal's structure, and relaxing or resizing it with learned potentials"}, "values": {"mean_charges_e": {"La": 1.74, "Mg": 1.59, "As": -2.17}, "charges_of_unlike_sites_e": {"As1": -2.29, "As2": -2.18, "As3": -2.05}, "mean_basin_volumes_Å3": {"La": 23.3, "Mg": 6.9, "As": 41.6}}, "ground_state": {"method": "r²SCAN", "program": "our DFT code", "energy_above_hull_meV_per_atom": 41, "magnetic_order": "none"}, "notes_on_the_results": {"notes": ["The remaining notes are on the crystal's structure and ground state.", "Another structure of this formula, one from Alexandria in space group R-3, lies 14 meV per atom below the crystal.", "At its size, the gap in r²SCAN is typically 20 to 40% too narrow, by our tests, and can be under half the real one."]}, "run_times": {"this_property": ["Our DFT code, r²SCAN single point with Bader charges (28 atoms, 81 k-points): 34 s on 16 vCPUs (Intel Xeon)."]}}